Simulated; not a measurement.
{"formula": "Pt2AsTe", "space_group": "P-6m2", "property": "optical response and colour of a metal", "method": {"name": "r²SCAN", "program": "dft", "known_error": "In our tests on 21 metals, its reflectance near 633 nm missed the measured one by 4 percentage points in the median, but by 19 to 28 in copper, TiN and AuAl₂, and in an earlier test by 38 in VN."}, "notes": ["The spectrum is that of independent particles, without local fields or spin–orbit coupling. The free electrons' damping isn't calculated, but taken as 0.1 eV. The transitions between bands are smeared by 0.1 eV, and their lifetimes, which would smooth peaks and dips, are left out.", "A reflectance is a flat surface's at normal incidence, and the colour is that of its mirror reflection in daylight. They and ε are means over polarisations. The film is free-standing and has that mean ε, and the sunlight is AM1.5G. The sphere is far smaller than the wavelength, and a value for a range is a mean over photon energy.", "The lowest plasmon is taken as the first energy at which ε₁ rises through zero with an ε₂ under 2, or under 5 if that zero is sharp. The strongest peak of energy loss can lie far higher. Over 8 eV ε₁ often grazes zero, so the plasmon can be many eV wide, and another zero could have counted. Its energy hasn't been tested against measurement."], "structure": {"cell": {"a": 4.063, "c": 5.574}, "sites": [["Pt", "2g", 0, 0, 0.2401], ["As", "1c", "1/3", "2/3", 0], ["Te", "1f", "2/3", "1/3", 0.5]], "relaxed_in": "r²SCAN", "starting_structure": "a guess, made by putting other elements into a known structure and scaling its cell"}, "values": {"unscreened_plasma_energy_of_free_electrons_eV": 6.43, "least_unscreened_plasma_energy_over_polarisations_eV": 6.05, "polarisation_of_plasmon_and_onset": "along c", "lowest_plasmon_eV": 11.53, "interband_onset_eV": null, "reflectance_percent": {"450 nm": 67, "550 nm": 67, "633 nm": 67, "650 nm": 67}, "permittivity_at_633_nm": {"ε1": -11, "ε2": 18}, "interband_ε2": {"0.5 eV": 118, "0.75 eV": 53, "1 eV": 38, "1.25 eV": 31, "1.5 eV": 19, "2 eV": 17, "3 eV": 6.2, "5 eV": 9.7}, "plasmonic_quality_−ε1/ε2_at_633_nm": 0.61, "colour_CIELAB": {"L*": 86, "a*": -2, "b*": 1, "C*": 2}, "sunlight_absorbed_by_an_opaque_piece_percent": 27, "daylight_through_a_10_nm_film_percent": 24, "width_of_hyperbolic_range_eV": 0.0, "absorption_of_a_small_sphere_in_water_um2_per_um3": {"400 to 700 nm": 22, "700 to 1350 nm": 3.3}, "mean_interband_ε2_from_800_to_2500_nm": 45}, "ground_state": {"method": "r²SCAN", "program": "dft", "energy_above_hull_meV_per_atom": 232, "magnetic_order": "none"}, "notes_on_the_results": {"notes": ["The free electrons' plasma energy is 6.43 eV (6.1 across c and 7.1 along c). The plasmon is given for light polarised along c, where the crystal conducts best. That polarisation's ε₁ first rises through zero at 3.44 eV, but with an ε₂ of 3.9 that is too damped to count as a plasmon. With such a loss a zero counts only if its width is under a fifth of its energy, and this one's width is 0.77 eV. The lowest zero that is sharp, or has little loss, is the plasmon at 11.53 eV.", "Up to 8 eV, the mean ε₂ of the transitions between bands has a local peak of 11 at 4.7 eV. For light polarised along c, the ε₂ of the transitions between bands is already over 1 at 0.3 eV, the lowest energy that is looked at, so no onset is given. A clear window, in which it stays under 1 just above the plasmon, is looked for only where the plasmon lies under 5 eV.", "At 633 nm, by axis, ε is −8.5 + 20i across c and −16 + 14i along c. Depending on the polarisation, it reflects 63% across c and 74% along c, a contrast of 11 points.", "Between 0.5 and 5 eV, a small sphere of it in water absorbs with its most prominent peak at 3.07 eV, where its cross-section for each volume is 58 μm² per μm³ and ε is −3.8 + 3.4i for the polarisation that absorbs most. The sphere's plasmon needs ε₁ near −3.5 and a small ε₂.", "From 5.18 eV to 5.72 eV, ε₁ is negative for one polarisation and positive for another, and that is the widest of several such stretches. But to count as hyperbolic it has to be larger in size than ε₂ in both, and no such range is 0.05 eV wide. Within that stretch it comes nearest at 5.40 eV, where ε is −2.8 + 8.0i across c and 1.9 + 7.6i along c."]}, "run_times": {"this_property": ["r²SCAN single point with independent-particle optics (4 atoms, 968 k-points, 69 bands, k·p interpolation between the k-points): 43 s on 4 vCPUs (AMD EPYC)."]}}